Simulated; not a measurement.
{"formula": "Ca3AsCl3", "space_group": "Pm-3m", "property": "point defect", "of": {"defect": "Se on As's site"}, "method": {"name": "r²SCAN+rVV10 supercell at one k-point, searched from several starting structures in PBEsol, corrected for its size, and set against HSE06's band edges", "program": "VASP 6.6.1, with our DFT code for the band edges and the permittivity, and pydefect 0.10.1 for the correction", "known_error": "Twenty donors' levels were 0.15 eV from measured ones on average, but the seven deeper than 0.1 eV were 0.4 off and the worst 1.4; formation energies were 0.5 eV off for Schottky and Frenkel pairs, nearly all in halides, and a like calculation of neutral oxygen vacancies was 0.8 eV off."}, "notes": ["A DX centre isn't ruled out, since the search has missed that deep state of charge −1 in other such donors. Only the nearest neighbours are listed, so longer bonds may be left out. HSE06 often makes so wide a gap too narrow, by a few tenths of an eV or, in the widest, by over 2 eV, so levels may lie further from one edge or both than is given, and one just inside the true gap may be missed. The edges' error also passes into the formation energies of charged states, and of those with a shallow or localised carrier.", "The remaining notes are on the crystal's structure and ground state.", "The gap in r²SCAN+rVV10 is typically 20 to 30% too narrow, by our tests."], "values": {"host_band_gap_eV": 2.73, "stable_charges": [1, 0], "transition_levels": [{"charges": "+1/0", "above_valence_band_eV": 2.63, "below_conduction_band_eV": 0.1, "kind": "shallow donor"}], "formation_energy_with_fermi_level_at_valence_band_top_eV": {"+1": -1.78, "0": 0.85}, "formation_energy_with_fermi_level_in_mid_gap_eV": -0.42, "growth_for_these_energies": {"favours_the_defect": "most", "chemical_potentials_from_elements_at_0_K_eV": {"Se": -4.67, "As": -3.86}, "in_equilibrium_with": ["elemental Ca", "solid CaCl₂ (structure by analogy)", "solid CaSe from the Materials Project"]}}, "structure": {"cell": {"a": 5.716}, "sites": [["Ca", "3c", 0, 0.5, 0.5], ["As", "1b", 0.5, 0.5, 0.5], ["Cl", "3d", 0.5, 0, 0]], "relaxed_in": "r²SCAN+rVV10", "starting_structure": "a calculated one from the Materials Project"}, "ground_state": {"method": "r²SCAN+rVV10", "program": "our DFT code", "energy_above_hull_meV_per_atom": 0, "magnetic_order": "none"}, "notes_on_the_results": {"notes": ["Charges from +1 to −1 were calculated, in a supercell of 56 atoms whose images lie 11.4 Å apart. There, at one k-point, VASP relaxed seven defect structures with PBEsol, and then, with r²SCAN+rVV10, the best at each charge that the defect held. A relaxation stops, often at its first step in the second functional, once it is predicted to gain under 4 meV more in the first or 8 meV in the second, and that gain is counted. One that runs out of steps may have up to 50 meV left. The size correction (after Kumagai and Oba) uses a static permittivity of 9.4.", "Aligned by the mean electrostatic potential, HSE06's valence-band top lies 0.29 eV below r²SCAN+rVV10's, and its conduction-band bottom 0.31 eV above r²SCAN+rVV10's, whose gap is 2.12 eV with the supercell's settings. Unless it is said below, a deep level stays put while those edges move, so its depth changes by that edge's shift.", "The level (+1/0) is shallow: no deeper state of its electron was found by a search that began in PBEsol, and a hydrogen-like model with a calculated band mass of 0.65 free-electron masses binds it by roughly 0.1 eV.", "At a charge of +1, it has 6 Ca at 2.91 Å, where As had 6 Ca at 2.86 Å.", "Cl₂ is taken as no richer than at 1000 K and 1 bar, and all else is at 0 K. With the Fermi level less than 1.78 eV above the valence-band top its energy is below zero, so it would form until it had pushed the Fermi level back."]}, "run_times": {"this_property": ["Our DFT code, r²SCAN single point, 2 runs (7 atoms): 3 s (54 k-points) and 5 s (256 k-points) on 4 vCPUs (Intel Xeon).", "Our DFT code, r²SCAN single point with band energies, 3 runs (7 atoms): from 3 s (54 k-points, bands at 3 k-points) to 6 s (54 k-points, bands at 36 k-points) on 4 vCPUs (Intel Xeon), summing to 13 s.", "Our DFT code, HSE06 single point (7 atoms, 54 k-points): 40 s on 16 vCPUs (Intel Xeon).", "Our DFT code, r²SCAN DFPT Γ-point phonons, permittivity and Born charges with their ground state (7 atoms, 5×5×5 k-mesh, 6×6×6 k-mesh for the field's response in a reduced basis): 52 s on 16 vCPUs (Intel Xeon).", "pydefect, finite-size charge corrections, 8 runs: 2 to 3 s each on 4 vCPUs (AMD EPYC), summing to 17 s.", "Its runs, timed or not, include those on the perfect crystal, and any on an element, but not those behind its hull of competing phases."]}}